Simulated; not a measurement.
{"formula": "Ni9RhPt2", "space_group": "P4/mmm", "property": "plasma frequency and Fermi velocity", "method": {"name": "r²SCAN", "program": "The DFT code and BoltzTraP2 26.3.1", "known_error": "In our tests on 28 metals, its plasma frequencies missed the measured ones by 13% in the median and were mostly too high, most of all in the magnets Fe and FeSn, at 1.7 and 2.6 times the measured."}, "notes": ["BoltzTraP2 interpolated the bands from 2288 irreducible k-points. The sums over the Fermi surface are at 300 K, without spin–orbit coupling. The plasma frequency is Drude's, unscreened. All electrons are taken to have one mean free path λ, which isn't calculated. Correlations that make electrons heavier are left out.", "These are the figures of the magnetic order that is given, and can change much with that order.", "The remaining notes are on the crystal's structure and ground state.", "The magnetic orders were compared without spin–orbit coupling, which is strong on Rh, and can change which is lowest.", "r²SCAN can give a metal moments that are too large, or that the real one lacks, and can choose the wrong order."], "structure": {"cell": {"a": 3.613, "c": 10.827}, "sites": [["Ni", "1a", 0, 0, 0], ["Ni", "2e", 0, 0.5, 0.5], ["Ni", "2g", 0, 0, 0.3301], ["Ni", "4i", 0, 0.5, 0.1637], ["Rh", "1c", 0.5, 0.5, 0], ["Pt", "2h", 0.5, 0.5, 0.3331]], "relaxed_in": "r²SCAN", "starting_structure": "a calculated one from the Alexandria database"}, "values": {"plasma_frequency_eV": 5.87, "rms_fermi_velocity_1e5_m_per_s": 3.6, "resistivity_times_mean_free_path_1e-16_ohm_m2": 7.03, "lowest_plasma_frequency_eV": 5.73, "highest_plasma_frequency_eV": 5.94, "resistivity_times_mean_free_path_along_best_axis_1e-16_ohm_m2": 6.57, "resistivity_times_mean_free_path_along_worst_axis_1e-16_ohm_m2": 8.18, "spin_polarisation_of_current_percent": 42}, "ground_state": {"method": "r²SCAN", "program": "dft", "energy_above_hull_meV_per_atom": 4, "magnetic_order": "ferromagnetic"}, "notes_on_the_results": {"notes": ["The plasma frequency is 5.94 eV in the ab plane and 5.73 along c, with a root mean square of 5.87.", "The resistivity times λ is 6.57 × 10⁻¹⁶ Ω m² in the ab plane and 8.18 along c, with a harmonic mean of 7.03.", "The mean plasma frequency is 4.94 eV for the majority spin and 3.17 eV for the minority spin, which add in squares. In these sums the two spins have 0.15 and 1.05 states per eV and atom, with root-mean-square velocities of 8.60 and 2.08 × 10⁵ m/s. With one relaxation time, the current's spin polarisation is 42%, in favour of the majority spin."]}, "run_times": {"this_property": ["r²SCAN single point with band energies, 19 runs (12 atoms, 588 k-points, spin-polarised): from 18 s (bands at 60 k-points) to 52 s (bands at 320 k-points) on 16 vCPUs (AMD EPYC), summing to 10 min.", "BoltzTraP2, band interpolation and Boltzmann transport, 5 runs (12 atoms): from 38 s (29 bands, 355 irreducible k-points) to 77 s (30 bands, 2,288 irreducible k-points) on 4 vCPUs (AMD EPYC), summing to 4.1 min.", "Together these used 3.0 vCPU-hours."]}}